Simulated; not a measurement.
{"material": "amorphous SiO₂/largely crystalline HfO₂ with an oxide layer of 50% Ba and 50% Mg", "family": "dipole layers between amorphous silica and largely crystalline hafnia", "design": {"dopant": "Ba", "codopant": "Mg", "share": 50}, "added_cations_1e14_per_cm2": {"Ba": 3.63, "Mg": 3.63}, "method": "Learned potentials made this structure. NEP89 quenched the two films, and PET-MAD relaxed them, and then, with every mass set to 25 u, melted the middle of the stack at 5000 K, held it at 3200 K for 4.5 ps, cooled it to 1400 K in 9 ps and then to 100 K, and relaxed it. r²SCAN at 500 eV (PAW, Γ point, dipole correction) then relaxed it for up to 12 steps, towards 0.12 eV/Å. Atoms tagged 0 stayed where the potentials put them, and those tagged 2 moved as one body. The undoped stacks' and crystalline oxides' values were calculated beforehand in the DFT code, with the same PAW files. A threshold shift is the vacuum step of a blank, which is the same stack with a layer of HfO₂, less this stack's.", "check_against_measurements": "This method missed its check: for six elements, differences between mean shifts were 0.32 V off, where 0.25 was allowed and predicting no change gives 0.44. That supports a large change's direction, and not its size. The other quantities are unchecked. No measured shift was compared for Ba.", "limits": "There is no silicon channel, gate metal or fixed charge, and the layer was put at the interface by hand. The potentials have no explicit long-range electrostatics. PET-MAD's energies favour large dipoles more than r²SCAN's do, so it probably exaggerates differences between layers. The slab's free faces can set its gap. The melt's height is fixed by an assumed volume for each oxide, which the added thickness mostly repeats.", "note": "This is one small glass. Its step scatters from glass to glass by 0.6 to 1.2 V, depending on the layer, so only the mean of many is a prediction. A state's shares are as the DFT code divides it among the atoms, and another division would give other shares.", "zero_of_the_shifts": "The blank only adds HfO₂ to HfO₂, which should shift nothing, yet its vacuum step lies 0.26 ± 0.05 V from that of the stack with no layer, for an unknown cause. So the zero of these shifts is unsure by about that much, and those from the blank were mostly more negative than the measured ones.", "threshold_shift_of_all_cells_V": {"mean": -0.983, "standard_error": 0.074, "cells": 128, "mean_from_the_stack_with_no_layer": -0.718}, "r2SCAN": {"vacuum_step_hafnia_less_silica_eV": -1.705, "slab_gap_eV": 3.849, "highest_filled_state_shares": {"O": 0.93, "Si": 0.01, "Hf": 0.05, "Ba": 0.01, "Mg": 0.0}, "lowest_empty_state_shares": {"O": 0.39, "Si": 0.0, "Hf": 0.61, "Ba": 0.0, "Mg": 0.0}, "threshold_shift_V": 0.045, "largest_force_left_eV_per_angstrom": 0.099, "dopants": {"Ba": {"effective_coordination_number": 5.26, "oxygen_bond_angstrom": 2.694, "share_of_its_oxygens_on_Si": 0.55, "share_of_its_oxygens_on_Hf": 0.55}, "Mg": {"effective_coordination_number": 4.45, "oxygen_bond_angstrom": 2.042, "share_of_its_oxygens_on_Si": 0.53, "share_of_its_oxygens_on_Hf": 0.59}}, "Si_O_Si_bridges": 44, "oxygens_on_one_Si": 9, "O_O_bonds": 0}, "structure_from_the_learned_potentials": {"cell_angstrom": [10.5, 10.5, 29.0], "elements": "O O O O O O Si O O O O Si O Si O O O O O O Si Si O O O Si O O Si Si O O Si O O O Si Si O O O Si O Si O Si O O O O O Si Si Si O O Si Si O Si O Si O Si O O O Si O O O Si O Hf Hf O O Hf O Hf Hf O O Hf O O Hf O O O O O Hf Hf Hf O O O O O O Hf O Hf O O O Hf O Hf O Hf Hf Hf O O Hf O O O O O O Hf O O O O O O O O Hf O O O Hf Hf O O Hf Hf O O Ba Ba Ba Mg Mg Mg O O Mg O O O O O O Ba", "tags": "0111001010010010101010111001010000101100101101000110011100100100110111011222112211222222211111112221222212221112211111212111122211211221212221111111111111111111", "positions_angstrom": [[5.513, 0.102, 5.665], [9.645, 0.552, 9.877], [0.002, 6.827, 12.149], [5.975, 7.07, 10.653], [1.048, 9.253, 6.428], [4.401, 6.578, 8.553], [4.335, 3.309, 9.743], [0.268, 1.223, 5.624], [1.831, 9.628, 11.362], [9.171, 1.807, 7.61], [7.974, 6.078, 5.495], [5.199, 3.994, 12.225], [6.774, 4.021, 6.474], [9.333, 6.546, 8.237], [7.96, 1.044, 11.86], [2.059, 8.61, 8.742], [8.042, 6.544, 12.067], [5.366, 3.629, 8.555], [9.372, 6.765, 9.817], [2.837, 3.448, 9.115], [5.056, 7.733, 9.504], [8.251, 4.642, 6.274], [5.836, 5.389, 12.811], [7.274, 10.218, 14.732], [4.236, 3.234, 13.249], [6.03, 10.327, 8.679], [4.247, 4.987, 6.511], [6.458, 0.282, 10.148], [10.263, 1.562, 8.762], [2.454, 8.56, 10.318], [8.074, 7.434, 7.682], [4.642, 2.486, 6.256], [9.298, 1.867, 5.99], [9.106, 3.44, 5.552], [0.935, 8.894, 13.841], [2.879, 0.58, 6.164], [6.362, 1.398, 11.4], [1.443, 6.093, 11.89], [4.71, 0.629, 8.138], [7.489, 8.835, 5.569], [2.154, 5.835, 13.292], [4.408, 0.924, 6.548], [2.26, 7.081, 10.905], [1.212, 10.122, 12.855], [7.22, 0.104, 7.625], [6.44, 6.786, 12.183], [5.75, 8.758, 8.442], [9.016, 5.047, 7.663], [2.831, 7.26, 6.608], [10.345, 0.428, 12.471], [8.981, 8.96, 11.355], [1.318, 0.357, 6.544], [1.547, 7.996, 7.334], [1.609, 3.359, 10.276], [1.159, 4.764, 10.992], [2.058, 2.402, 11.465], [7.268, 7.373, 6.249], [4.265, 6.544, 6.931], [5.544, 0.737, 12.714], [5.257, 3.793, 6.943], [1.049, 0.831, 8.081], [5.984, 0.669, 14.351], [5.643, 7.14, 6.289], [7.098, 10.354, 6.013], [4.469, 4.486, 10.863], [4.066, 8.731, 10.342], [0.276, 7.023, 7.617], [9.187, 0.111, 11.367], [6.162, 7.95, 13.249], [0.266, 2.918, 9.466], [8.124, 0.929, 5.352], [9.238, 7.352, 11.313], [0.368, 9.949, 18.013], [0.437, 1.96, 23.218], [0.438, 7.215, 23.216], [5.69, 3.113, 23.639], [0.511, 7.442, 17.721], [3.801, 6.014, 19.482], [9.191, 8.365, 23.641], [9.188, 9.8, 22.112], [0.407, 0.684, 19.571], [9.103, 9.983, 19.953], [2.182, 8.362, 23.642], [7.437, 7.216, 23.221], [7.437, 0.711, 21.631], [3.937, 0.711, 21.629], [2.188, 4.549, 22.119], [5.688, 8.364, 23.648], [9.188, 5.922, 23.589], [3.85, 10.319, 17.868], [2.075, 7.191, 19.679], [7.54, 6.095, 15.009], [7.314, 8.001, 15.051], [2.201, 8.691, 18.256], [7.574, 0.896, 19.424], [9.334, 7.21, 19.606], [7.441, 3.437, 21.825], [3.938, 5.962, 21.634], [0.441, 5.954, 21.636], [7.227, 2.34, 18.129], [0.439, 3.428, 21.827], [3.937, 7.213, 23.22], [5.685, 0.673, 23.586], [2.186, 9.798, 22.111], [7.797, 5.057, 17.798], [0.437, 8.678, 21.818], [2.19, 5.92, 23.591], [5.689, 4.553, 22.115], [2.3, 8.988, 16.256], [3.815, 0.973, 19.502], [2.345, 0.576, 13.537], [5.687, 9.801, 22.117], [9.191, 4.551, 22.118], [7.574, 6.036, 19.504], [7.119, 7.839, 18.646], [4.268, 2.655, 18.679], [2.407, 3.463, 18.04], [5.714, 10.421, 19.801], [2.186, 3.11, 23.647], [5.718, 8.176, 16.173], [3.938, 3.436, 21.83], [0.48, 4.393, 17.968], [2.218, 4.689, 19.985], [5.65, 9.05, 17.921], [7.588, 10.232, 17.746], [9.186, 0.67, 23.585], [3.938, 8.684, 21.832], [0.437, 0.704, 21.633], [5.688, 5.245, 19.888], [9.192, 4.72, 19.986], [7.436, 5.963, 21.637], [1.915, 1.938, 19.326], [9.18, 8.639, 18.179], [9.188, 3.112, 23.644], [5.686, 5.922, 23.589], [4.215, 7.834, 18.614], [7.438, 1.967, 23.214], [0.464, 5.975, 19.368], [7.437, 8.684, 21.83], [2.186, 0.668, 23.583], [3.936, 1.963, 23.215], [9.058, 3.514, 17.958], [2.205, 9.978, 19.967], [6.508, 2.103, 14.974], [3.616, 8.144, 14.126], [5.662, 3.992, 16.696], [1.826, 3.358, 14.045], [3.602, 1.488, 12.254], [3.044, 0.447, 15.998], [7.841, 1.169, 16.19], [4.741, 1.958, 10.618], [9.035, 8.43, 16.147], [0.477, 8.448, 15.678], [6.541, 3.055, 11.869], [9.12, 2.723, 16.162], [4.666, 0.116, 15.062], [9.425, 1.985, 19.322], [2.492, 2.376, 16.394], [3.512, 5.132, 17.705], [8.203, 4.041, 13.867]]}, "structure_after_r2SCAN": {"cell_angstrom": [10.5, 10.5, 29.0], "elements": "O O O O O O Si O O O O Si O Si O O O O O O Si Si O O O Si O O Si Si O O Si O O O Si Si O O O Si O Si O Si O O O O O Si Si Si O O Si Si O Si O Si O Si O O O Si O O O Si O Hf Hf O O Hf O Hf Hf O O Hf O O Hf O O O O O Hf Hf Hf O O O O O O Hf O Hf O O O Hf O Hf O Hf Hf Hf O O Hf O O O O O O Hf O O O O O O O O Hf O O O Hf Hf O O Hf Hf O O Ba Ba Ba Mg Mg Mg O O Mg O O O O O O Ba", "tags": "0111001010010010101010111001010000101100101101000110011100100100110111011222112211222222211111112221222212221112211111212111122211211221212221111111111111111111", "positions_angstrom": [[5.513, 0.102, 5.665], [9.665, 0.536, 9.879], [-0.066, 6.696, 12.198], [5.986, 6.956, 10.538], [1.048, 9.253, 6.428], [4.401, 6.578, 8.553], [4.333, 3.303, 9.731], [0.268, 1.223, 5.624], [1.941, 9.817, 11.238], [9.171, 1.807, 7.61], [7.974, 6.078, 5.495], [5.175, 3.973, 12.213], [6.774, 4.021, 6.474], [9.333, 6.546, 8.237], [7.98, 1.06, 11.828], [2.059, 8.61, 8.742], [8.033, 6.451, 11.877], [5.366, 3.629, 8.555], [9.466, 6.799, 9.798], [2.837, 3.448, 9.115], [5.066, 7.719, 9.478], [8.251, 4.642, 6.274], [5.815, 5.382, 12.771], [7.487, 10.202, 14.418], [4.218, 3.212, 13.232], [6.03, 10.327, 8.679], [4.247, 4.987, 6.511], [6.472, 0.265, 10.142], [10.263, 1.562, 8.762], [2.481, 8.616, 10.298], [8.074, 7.434, 7.682], [4.642, 2.486, 6.256], [9.298, 1.867, 5.99], [9.106, 3.44, 5.552], [1.076, 8.793, 13.56], [2.879, 0.58, 6.164], [6.362, 1.391, 11.364], [1.425, 6.101, 11.887], [4.71, 0.629, 8.138], [7.489, 8.835, 5.569], [2.162, 5.803, 13.265], [4.408, 0.924, 6.548], [2.165, 7.2, 10.974], [1.309, 10.136, 12.752], [7.22, 0.104, 7.625], [6.455, 6.725, 12.057], [5.75, 8.758, 8.442], [9.016, 5.047, 7.663], [2.831, 7.26, 6.608], [10.402, 0.438, 12.463], [9.028, 8.941, 11.402], [1.318, 0.357, 6.544], [1.547, 7.996, 7.334], [1.61, 3.363, 10.25], [1.198, 4.786, 10.952], [2.028, 2.391, 11.439], [7.268, 7.373, 6.249], [4.265, 6.544, 6.931], [5.529, 0.701, 12.658], [5.257, 3.793, 6.943], [1.049, 0.831, 8.081], [6.172, 0.641, 14.212], [5.643, 7.14, 6.289], [7.098, 10.354, 6.013], [4.436, 4.47, 10.859], [4.095, 8.685, 10.361], [0.276, 7.023, 7.617], [9.217, 0.108, 11.377], [6.22, 7.974, 13.016], [0.247, 2.926, 9.47], [8.124, 0.929, 5.352], [9.262, 7.329, 11.296], [0.474, 10.15, 17.543], [0.539, 2.208, 22.732], [0.539, 7.463, 22.73], [5.792, 3.361, 23.154], [0.636, 7.596, 17.32], [3.934, 6.254, 18.981], [9.293, 8.612, 23.155], [9.29, 10.048, 21.626], [0.518, 0.912, 19.086], [9.212, 10.232, 19.492], [2.284, 8.61, 23.156], [7.539, 7.464, 22.735], [7.538, 0.959, 21.146], [4.038, 0.958, 21.144], [2.289, 4.797, 21.634], [5.79, 8.612, 23.163], [9.29, 6.17, 23.104], [3.845, 10.507, 17.472], [2.209, 7.409, 19.264], [7.794, 6.098, 14.616], [7.491, 7.979, 14.714], [2.327, 8.895, 17.87], [7.67, 1.127, 18.945], [9.426, 7.437, 19.174], [7.542, 3.685, 21.339], [4.039, 6.21, 21.148], [0.542, 6.201, 21.151], [7.366, 2.594, 17.682], [0.541, 3.676, 21.341], [4.038, 7.461, 22.735], [5.786, 0.921, 23.1], [2.288, 10.046, 21.625], [7.894, 5.287, 17.331], [0.539, 8.925, 21.332], [2.292, 6.168, 23.105], [5.791, 4.801, 21.629], [2.45, 9.033, 15.874], [3.915, 1.206, 19.045], [2.416, 0.574, 13.534], [5.789, 10.049, 21.631], [9.293, 4.799, 21.632], [7.653, 6.303, 19.004], [7.202, 8.125, 18.182], [4.389, 2.886, 18.235], [2.526, 3.682, 17.613], [5.812, 10.682, 19.286], [2.287, 3.358, 23.162], [5.88, 8.043, 15.808], [4.04, 3.684, 21.344], [0.606, 4.613, 17.499], [2.344, 4.92, 19.496], [5.694, 9.331, 17.282], [7.727, 10.462, 17.277], [9.288, 0.918, 23.099], [4.04, 8.932, 21.346], [0.538, 0.951, 21.147], [5.794, 5.475, 19.417], [9.292, 4.951, 19.49], [7.538, 6.211, 21.151], [2.021, 2.182, 18.902], [9.242, 8.863, 17.774], [9.29, 3.36, 23.159], [5.787, 6.17, 23.103], [4.347, 8.075, 18.128], [7.54, 2.215, 22.728], [0.574, 6.198, 18.906], [7.538, 8.932, 21.344], [2.288, 0.916, 23.097], [4.038, 2.211, 22.73], [9.176, 3.757, 17.513], [2.284, 10.217, 19.528], [6.71, 2.112, 14.679], [3.728, 7.866, 13.996], [5.781, 4.118, 16.234], [1.625, 3.337, 13.914], [3.601, 1.497, 12.192], [3.128, 0.524, 15.56], [8.158, 1.295, 15.767], [4.736, 1.942, 10.579], [9.164, 8.501, 15.786], [0.607, 8.399, 15.402], [6.519, 3.05, 11.805], [9.371, 2.894, 15.72], [5.019, 0.065, 15.203], [9.549, 2.212, 18.83], [2.584, 2.475, 16.041], [3.63, 5.356, 17.209], [8.422, 4.076, 13.417]]}, "run_times": ["melt and quench of 2 cells with the learned potential PET-MAD, 64 runs (160 atoms): 2,010 to 4,848 s each on 4 vCPUs (AMD EPYC, Intel Xeon).", "r²SCAN relaxation, 128 runs (160 atoms): 110 to 1,041 s each on 16 vCPUs (AMD EPYC, Intel Xeon).", "HSE06 single point, 4 runs (160 atoms): 398 to 559 s each on 16 vCPUs (AMD EPYC)."]}